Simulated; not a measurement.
{"formula": "CuInSe2", "space_group": "I-42d", "property": "relaxed structure and ground state", "method": {"name": "r²SCAN+rVV10", "program": "dft", "in_general": "The crystal is relaxed with density functional theory in a plane-wave PAW code, using r²SCAN+rVV10, with spin. That is r²SCAN, a meta-GGA functional, with the nonlocal rVV10 term for dispersion forces. DFT starts from a learned potential's guess (PET-MAD or PET-OMat) where that lies near the starting structure, and from the starting structure too where the guess goes far. A few collinear magnetic orders are tried wherever a moment survives, and the relaxation keeps the starting symmetry unless such an order lowers it. All this is at 0 K, for perfectly ordered crystals, without zero-point energy, spin–orbit coupling or a Hubbard U."}, "structure": {"cell": {"a": 5.773, "c": 11.622}, "sites": [["Cu", "4a", 0, 0, 0], ["In", "4b", 0, 0, 0.5], ["Se", "8d", 0.2196, 0.25, 0.125]], "relaxed_in": "r²SCAN+rVV10", "starting_structure": "a measured one from the Crystallography Open Database", "before_relaxation": {"space_group": "I-42d", "cell": {"a": 5.784, "c": 11.621}, "sites": [["Cu", "4a", 0, 0, 0], ["In", "4b", 0, 0, 0.5], ["Se", "8d", 0.2274, 0.25, 0.125]]}}, "values": {"volume_Å3_per_atom": 24.21, "density_g_per_cm3": 5.77, "formation_energy_eV_per_atom": -0.537, "cohesive_energy_eV_per_atom": 3.58, "band_gap_eV": 0.0, "magnetic_order": "none"}, "measured": ["Measured at 293 K: a = 5.784 Å and c = 11.621 Å (Souilah et al., Journal of Solid State Chemistry, 2010; COD 1563481). The relaxed volume is 0.4% smaller. In the measured cell, the relaxed fractional coordinates put every atom within 0.05 Å of its measured place."], "notes_on_the_results": {"notes": ["Relaxed CuInSe₂: space group I-42d, 8 atoms in the primitive cell, 24.21 Å³ per atom, 5.77 g/cm³", "Neighbours: Cu has 4 Se at 2.41 Å [CuSe₄ tetrahedron]. In has 4 Se at 2.61 Å [InSe₄ tetrahedron]. Se has 2 Cu at 2.41 Å and 2 In at 2.61 Å.", "Formation energy: −0.537 eV per atom, from fcc Cu (space group Fm-3m), fcc In (space group Fm-3m) and trigonal Se (space group P3_121).", "Magnetism: no moments. No lower state came from starting with parallel spins.", "Band gap (r²SCAN+rVV10): none, or under 0.05 eV, as the valence and conduction bands touch or nearly do. They are at most 0.04 eV apart, and the search goes no further. The density of states at the Fermi level, averaged over about 0.1 eV, is under 0.02 per eV per atom."]}, "run_times": {"this_calculation": ["r²SCAN+rVV10 single point, 5 runs (8 atoms): from 23 s (200 k-points, light settings) to 47 s (200 k-points, spin-polarised, light settings) on 4 vCPUs (Intel Xeon), summing to 2.6 min.", "r²SCAN+rVV10 relaxation (8 atoms, 200 k-points, 4 steps): 73 s on 16 vCPUs (Intel Xeon).", "r²SCAN+rVV10 single point with band energies, 2 runs (8 atoms, 245 k-points): 14 s (bands at 105 k-points) and 34 s (bands at 336 k-points) on 16 vCPUs.", "r²SCAN+rVV10 single point with band energies (8 atoms, 245 k-points, bands at 3 k-points): 22 s on 4 vCPUs (AMD EPYC).", "Together these used 44 vCPU-minutes."]}}